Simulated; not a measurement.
{"formula": "YCuGa", "space_group": "P6_3/mmc", "property": "optical response and colour of a metal", "method": {"name": "r²SCAN", "program": "dft", "known_error": "In our tests on 21 metals, its reflectance near 633 nm missed the measured one by 4 percentage points in the median, but by 19 to 28 in copper, TiN and AuAl₂, and in an earlier test by 38 in VN."}, "notes": ["The spectrum is that of independent particles, without local fields or spin–orbit coupling. The free electrons' damping isn't calculated, but taken as 0.1 eV. The transitions between bands are smeared by 0.1 eV, and their lifetimes, which would smooth peaks and dips, are left out.", "A reflectance is a flat surface's at normal incidence, and the colour is that of its mirror reflection in daylight. They and ε are means over polarisations. The film is free-standing and has that mean ε, and the sunlight is AM1.5G. The sphere is far smaller than the wavelength, and a value for a range is a mean over photon energy. The dip is the lowest clear local minimum from 390 to 750 nm, and its place is only rough.", "r²SCAN puts the filled d bands of Cu too high, so any transitions from them begin too low, in a true metal by some tenths of an eV.", "The lowest plasmon is taken as the first energy at which ε₁ rises through zero with an ε₂ under 2, or under 5 if that zero is sharp. The strongest peak of energy loss can lie far higher. Over 8 eV ε₁ often grazes zero, so the plasmon can be many eV wide, and another zero could have counted. Its energy hasn't been tested against measurement."], "caution": "The crystal's structure or ground state is in some doubt; see the notes after the results.", "structure": {"cell": {"a": 4.32, "c": 7.104}, "sites": [["Y", "2a", 0, 0, 0], ["Cu", "2c", "1/3", "2/3", 0.25], ["Ga", "2d", "1/3", "2/3", 0.75]], "relaxed_in": "r²SCAN", "starting_structure": "a calculated one from the Open Quantum Materials Database"}, "values": {"unscreened_plasma_energy_of_free_electrons_eV": 5.06, "least_unscreened_plasma_energy_over_polarisations_eV": 4.21, "polarisation_of_plasmon_and_onset": "along c", "lowest_plasmon_eV": 13.55, "interband_onset_eV": null, "reflectance_percent": {"450 nm": 26, "550 nm": 53, "633 nm": 63, "650 nm": 64}, "permittivity_at_633_nm": {"ε1": -7.6, "ε2": 10}, "dip_in_reflectance": {"wavelength_nm": 440, "reflectance_percent": 26}, "interband_ε2": {"0.5 eV": 48, "0.75 eV": 40, "1 eV": 22, "1.25 eV": 14, "1.5 eV": 18, "2 eV": 9.3, "3 eV": 5.3, "5 eV": 10}, "plasmonic_quality_−ε1/ε2_at_633_nm": 0.74, "colour_CIELAB": {"L*": 78, "a*": -1, "b*": 29, "C*": 29}, "sunlight_absorbed_by_an_opaque_piece_percent": 40, "daylight_through_a_10_nm_film_percent": 48, "width_of_hyperbolic_range_eV": 0.0, "absorption_of_a_small_sphere_in_water_um2_per_um3": {"400 to 700 nm": 28, "700 to 1350 nm": 6.5}, "mean_interband_ε2_from_800_to_2500_nm": 27}, "ground_state": {"method": "r²SCAN", "program": "dft", "energy_above_hull_meV_per_atom": 21, "magnetic_order": "none"}, "notes_on_the_results": {"notes": ["The free electrons' plasma energy is 5.06 eV (4.2 across c and 6.4 along c). The plasmon is given for light polarised along c, where the crystal conducts best. That polarisation's ε₁ first rises through zero at 3.25 eV, but with an ε₂ of 7.0 that is too damped to count as a plasmon. The lowest zero that is sharp, or has little loss, is the plasmon at 13.55 eV.", "Up to 8 eV, the mean ε₂ of the transitions between bands has local peaks of 19 at 1.6 eV and 12 at 4.5 eV. For light polarised along c, the ε₂ of the transitions between bands is already over 1 at 0.3 eV, the lowest energy that is looked at, so no onset is given. A clear window, in which it stays under 1 just above the plasmon, is looked for only where the plasmon lies under 5 eV.", "Between 0.5 and 5 eV, a small sphere of it in water absorbs with its most prominent peak at 2.46 eV, where its cross-section for each volume is 44 μm² per μm³ and ε is −1.5 + 4.8i for the polarisation that absorbs most. By 5 eV that cross-section has risen further, to 55. The sphere's plasmon needs ε₁ near −3.5 and a small ε₂.", "From 2.59 eV to 3.24 eV, ε₁ is negative for one polarisation and positive for another, and that is the widest of several such stretches. But to count as hyperbolic it has to be larger in size than ε₂ in both, and no such range is 0.05 eV wide. Within that stretch it comes nearest at 2.65 eV, where ε is 0.85 + 4.0i across c and −1.4 + 6.6i along c.", "The remaining notes are on the crystal's structure and ground state.", "The crystal lies 21 meV per atom above another structure of this formula, one from Alexandria in space group Pnma."]}, "run_times": {"this_property": ["r²SCAN single point with independent-particle optics (6 atoms, 600 k-points, 88 bands, k·p interpolation between the k-points): 84 s on 4 vCPUs (Intel Xeon)."]}}